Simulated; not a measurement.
{"fragment": "Ru(cyclo[C(CH2CH2)CHCHCHCH])", "formula": "RuC7H8", "face": "RuAl(110)", "about": "Part of a network of reactions for the thermal atomic layer deposition of RuAl on itself. The slab was cut from the crystal at rev-vdW-DF2's lattice (a = 2.993 Å), and is 6.3 Å thick, with its lowest 50% of atoms held and Al and Ru outermost. In rev-vdW-DF2 its surface energy is 42% above that of the lowest face that was tried, (100), at chemical potentials midway between those of the film's equilibria with its two neighbouring solids. In rev-vdW-DF2's tests of this slab with Cl, CO and an adatom, a finer k-mesh than the energies' moved an energy of adsorption by up to 0.007 eV (0.4%), a wider cell (where the site was the same) by 0.01 eV (0.6%), and more held layers by 0.05 eV (2.7%), where the percentages are of those energies' mean size. The clean slab has no moment in rev-vdW-DF2, but r²SCAN+rVV10 has a magnetic state that is 1 meV an atom lower, which isn't used.", "method": "Plane-wave PAW DFT. rev-vdW-DF2 made the structures and vibrations, from starts that learned potentials proposed, and r²SCAN+rVV10, optB88-vdW and RPBE are single points on those structures. optB88-vdW is close kin to rev-vdW-DF2, so their agreement shows little, and RPBE has no dispersion, so it binds large fragments too weakly. A star marks what is adsorbed. Each fragment is alone in its cell on a clean face, where a film that grows is crowded and rough. Energies are electronic, with no zero-point energy unless they say so. The slab is Al32Ru32, with its lowest 32 atoms held, in a cell of 1.01 nm² by 25 Å, with a dipole correction. Its k-mesh is 2×2 shifted for structures and 3×3 for energies, which are extrapolated from a Gaussian smearing of 0.2 eV. Each energy had a search for lower electronic states. rev-vdW-DF2's also tested for a magnet, and the other methods have spin only where it found one. Free molecules and solids were relaxed in rev-vdW-DF2 too, in cells and meshes of their own, and each method has one cutoff for them and the slab. Atoms count as bonded within 1.22 times the sum of their covalent radii plus 0.1 Å, and hollows of different stacking aren't told apart. Wavenumbers are with the slab held still, so by the reduced mass the stretch of a bond to one of its atoms is too low, by up to about half where that atom is much the lighter.", "search": "The learned potential PET-MAD relaxed 112 starts, which were made by docking it at random sites. It then tried 96 changes to the lowest. Another learned potential relaxed 144 more starts. DFT relaxed 5 of the proposed structures.", "known_errors": ["Against 9 binding energies of H, O and small molecules on Ru, Rh and Ir, derived from measurements, the mean absolute error was 0.33 eV (29% of the mean size) in rev-vdW-DF2, 0.49 (43%) in r²SCAN+rVV10, 0.33 (29%) in optB88-vdW and 0.29 (25%) in RPBE. In rev-vdW-DF2, all of them were too strong. RPBE's error is mostly that of NH₃ and two alkanes, which it binds too weakly or not at all. In rev-vdW-DF2, 7 differences between them of over 0.2 eV (0.61 on average) were 25% off, and 100% had the right sign. So rev-vdW-DF2 missed our pass mark (0.2 eV and 25%, with differences under 50% off and 85% right in sign). Trends between faces are barely tested. No measured case had a halogen, a precursor or a large ligand, or was on Mo or a compound.", "In all 26 whole reactions that were checked against tabulated enthalpies (of metal halides, carbonyls and RuO₄), all four methods put the way from the gaseous precursor to the film too far uphill, by a mean 1.6 to 1.9 eV a molecule (47% to 57% of the mean size). Their spread doesn't show this error, and how it's shared among the steps is unknown.", "A random 75 early fragments were searched again, about three times as hard and from another seed. In rev-vdW-DF2 that found a state over 0.1 eV lower (3% of a mean formation energy) in 6 of them, by at most 0.8 eV. The larger ones among them had had about 50 to 65 starts on PET-MAD, where later ones have 112."], "first_starts_that_became_something_else_on_PET-MAD": {"Ru([CH]1[CH][CH]2[CH][C]1[CH2][CH2]2)*": 1, "Ru(cyclo[C(CH2CH)CHCHCHCH])* + H*": 1, "Ru(CH2CH2CCHCHCCH)* + H*": 1}, "formation_energy_eV": {"reaction": "Ru(solid) + 7 CH4(g) → Ru(cyclo[C(CH2CH2)CHCHCHCH])* + 10 H2(g)", "rev-vdW-DF2": 6.49, "r²SCAN+rVV10": 7.1, "optB88-vdW": 6.58, "RPBE": 8.65, "range": "2.16 eV, 30% of their mean size (0.61 eV without RPBE)", "signs": "agree"}, "in_rev-vdW-DF2": {"bonded": "Ru to 2 Al and 2 Ru; C to 2 Ru; H to 1 Ru (×2); C to 1 Ru", "bonds_to_the_slab_Å": {"Ru1–Ru(s)": [2.4, 2.44], "Ru1–Al(s)": [2.52, 3.02], "C2–Ru(s)": [2.2, 2.32], "H3–Ru(s)": [1.92], "C5–Ru(s)": [2.42], "H6–Ru(s)": [1.86]}, "own_bonds_Å": {"C2–H3": 1.17, "C2–C5": 1.51, "C5–H6": 1.21, "Ru1–C8": 2.23, "C5–C8": 1.51, "Ru1–C9": 2.29, "C8–C9": 1.44, "Ru1–C11": 2.28, "C9–C11": 1.42, "Ru1–C13": 2.27, "C11–C13": 1.44, "Ru1–C15": 2.24, "C8–C15": 1.45, "C13–C15": 1.42}, "bader_charge_e": -0.65, "bader_charges_e": {"Ru1": -0.17, "C2": -0.27, "C5": -0.01, "C8": -0.09, "C9": -0.1, "C11": -0.1, "C13": -0.1, "C15": -0.1}, "work_function_eV": {"clean": 4.91, "with_it": 3.9}, "d_band_centre_of_the_bonded_atoms_when_clean_eV": -0.83, "largest_move_of_a_slab_atom_Å": 0.29, "wavenumbers_cm-1": "67 88 95 144 164 171 248 296 299 316 377 403 442 553 558 604 721 766 773 795 811 830 860 880 975 1023 1028 1045 1078 1132 1193 1202 1219 1266 1306 1343 1354 1390 1428 1529 1846 2264 2935 2988 3133 3136 3146 3157", "poses_and_their_eV_above_it_on_the_structures_mesh": [["Ru to 2 Al and 2 Ru; C to 2 Ru; H to 1 Ru (×2); C to 1 Ru", 0.0], ["Ru to 2 Al and 2 Ru; C to 2 Ru; H to 1 Ru", 0.02], ["Ru to 2 Al and 2 Ru; C to 1 Ru", 0.09], ["Ru to 2 Al and 2 Ru; C to 1 Al and 2 Ru", 0.15]], "structure_Å": "Ru1 0.00 0.00 1.73; C2 3.34 -2.34 1.87; H3 3.62 -1.21 1.93; H4 4.15 -2.88 2.38; C5 2.01 -2.62 2.51; H6 1.31 -3.31 1.81; H7 2.14 -3.33 3.35; C8 1.12 -1.49 2.96; C9 -0.27 -1.63 3.31; H10 -0.88 -2.52 3.15; C11 -0.72 -0.39 3.85; H12 -1.74 -0.17 4.17; C13 0.39 0.51 3.91; H14 0.37 1.53 4.27; C15 1.52 -0.16 3.36; H16 2.52 0.26 3.26; Al(s) 1.42 -0.99 -0.10; Al(s) -2.08 1.46 0.10; Ru(s) 0.56 1.54 -0.01; Ru(s) -1.28 -1.05 -0.06; Ru(s) 2.31 -3.41 0.25; Ru(s) 3.99 -1.05 0.06"}, "run_times": ["a search for a fragment's poses with the learned potential PET-MAD (80 atoms): 514 s on 16 vCPUs (AMD EPYC).", "relaxations with a learned potential, and not DFT (80 atoms): 29 s on one shared H100.", "rev-vdW-DF2 relaxation of a slab, 6 runs (64 to 80 atoms): 22 to 467 s each on 16 vCPUs (AMD EPYC, Intel Xeon).", "rev-vdW-DF2 single point on a slab, with a search for lower electronic states, 4 runs (64 to 80 atoms): 15 to 615 s each on 16 vCPUs (AMD EPYC, Intel Xeon).", "r²SCAN+rVV10 single point on a slab, with a search for lower electronic states, 2 runs (64 to 80 atoms): 111 to 202 s each on 16 vCPUs (Intel Xeon).", "optB88-vdW single point on a slab, with a search for lower electronic states, 2 runs (64 to 80 atoms): 29 to 78 s each on 16 vCPUs (AMD EPYC, Intel Xeon).", "RPBE single point on a slab, with a search for lower electronic states, 2 runs (64 to 80 atoms): 24 to 28 s each on 16 vCPUs (AMD EPYC).", "rev-vdW-DF2 force constants of an adsorbate by finite differences in the DFT code, 3 runs (80 atoms): 332 to 391 s each on 16 vCPUs (AMD EPYC)."]}